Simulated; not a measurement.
{"formula": "SbXeF7", "space_group": "P2_1/c", "property": "Bader charges", "method": {"name": "r²SCAN+rVV10, with Bader's analysis of the density", "program": "our DFT code", "known_error": "In our tests on over 100 crystals, our DFT code's and VASP's mean charges of an element differed by 0.01 e in the median, and by about 0.3 e at most, in perchlorates, where our DFT code's match a calculation with all the electrons."}, "notes": ["Sites are numbered by element in the order of the structure's list, and are given only where an element's atoms differ by 0.05 e or more.", "A Bader charge is not an oxidation state: in a salt it's usually smaller, and in an alloy it also counts how the atoms share the space.", "Our own script averages the atoms' charges, and gives any maximum of the density on a bond between two like atoms of a non-metal or metalloid to those atoms.", "The values leave out spin–orbit coupling.", "The remaining notes are on the crystal's structure and ground state.", "In a crystal of molecules, the gap in r²SCAN+rVV10 was typically 35 to 45% narrower than by G₀W₀ in our tests.", "With spin–orbit coupling a gap in r²SCAN+rVV10 is usually too narrow, so it needn't be nearer the real one than the gap without."], "caution": "The crystal's structure or ground state is in some doubt; see the notes after the results.", "values": {"mean_charges_e": {"Sb": 3.39, "Xe": 1.32, "F": -0.67}, "charges_of_unlike_sites_e": {"F1": -0.71, "F2": -0.7, "F3": -0.71, "F4": -0.7, "F5": -0.68, "F6": -0.5, "F7": -0.71}, "mean_basin_volumes_Å3": {"Sb": 8.3, "Xe": 30.7, "F": 15.8}}, "structure": {"cell": {"a": 5.123, "b": 11.201, "c": 10.611, "beta": 96.4}, "sites": [["Sb", "4e", 0.0913, 0.0078, 0.2627], ["Xe", "4e", 0.465, 0.7313, 0.9759], ["F", "4e", 0.0188, 0.6324, 0.1365], ["F", "4e", 0.0864, 0.5684, 0.3873], ["F", "4e", 0.189, 0.0875, 0.6962], ["F", "4e", 0.2299, 0.6258, 0.6864], ["F", "4e", 0.2877, 0.5515, 0.9253], ["F", "4e", 0.3748, 0.1191, 0.9762], ["F", "4e", 0.3961, 0.0971, 0.2433]], "relaxed_in": "r²SCAN+rVV10", "starting_structure": "a measured one from the Crystallography Open Database"}, "ground_state": {"method": "r²SCAN+rVV10", "program": "our DFT code", "energy_above_hull_meV_per_atom": 0, "magnetic_order": "none"}, "notes_on_the_results": {"notes": ["The remaining notes are on the crystal's structure and ground state.", "The ground state's band edges weren't searched for again with spin–orbit coupling, so its gap with that may be too wide."]}, "run_times": {"this_property": ["Our DFT code, r²SCAN+rVV10 single point with Bader charges (36 atoms, 72 k-points): 28 s on 16 vCPUs (AMD EPYC)."]}}